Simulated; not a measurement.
{"formula": "AgZnPO4", "space_group": "P2_1/c", "property": "Seebeck coefficient against doping and temperature", "of": {"carriers": "holes"}, "method": {"name": "Boltzmann equation at a constant relaxation time, on r²SCAN's bands with spin–orbit coupling", "program": "The DFT code and BoltzTraP2 26.3.1", "known_error": "In our only tests with gaps over 1 eV in r²SCAN, on three oxides and TiCoSb, whose gaps reach 2.2 eV, it fell short of all 14 measured coefficients, typically by a third. Our checks add no k-points between the lines that a note describes, so a value can occasionally be off by several times what they show, above all where many bands cross near an edge, as in a supercell."}, "notes": ["Each mass is that of one parabolic band with as many holes and the same conductivity or Seebeck coefficient.", "The values without an axis are for grains of all orientations side by side. In so low a symmetry the axes are the conductivity's principal ones, which are found anew at each doping and temperature.", "While one sign of carrier conducts, the coefficient depends on how the relaxation time changes with energy, and not on its length. The second set of values has scattering in proportion to the density of states, which in doped crystals missed measurements by more, nearly always falling short, and sometimes had the wrong sign.", "Doping only moves the Fermi level in the static crystal's bands, which is crude at 10²¹ per cm³. Phonon drag and polarons are left out, and whether the crystal can be so doped or so heated isn't calculated.", "The remaining notes are on the crystal's structure and ground state.", "r²SCAN puts Cu's and Ag's filled d levels too high, so such a compound's gap is typically 0.8 to 1.5 eV too narrow, and can close."], "caution": "Some of these results are doubtful; see the notes after them.", "structure": {"cell": {"a": 5.119, "b": 10.447, "c": 8.871, "beta": 124.08}, "sites": [["Ag", "4e", 0.1705, 0.1058, 0.4843], ["Zn", "4e", 0.3429, 0.6579, 0.5262], ["P", "4e", 0.3853, 0.1059, 0.2066], ["O", "4e", 0.0709, 0.1221, 0.1905], ["O", "4e", 0.3509, 0.671, 0.1155], ["O", "4e", 0.351, 0.1645, 0.0377], ["O", "4e", 0.4771, 0.5371, 0.7237]], "relaxed_in": "r²SCAN", "starting_structure": "a measured one from the Crystallography Open Database"}, "values": {"net_doping_per_cm3": [1e+18, 1e+19, 1e+20, 1e+21], "seebeck_coefficient_microvolt_per_K": {"300 K": [750, 552, 355, 165], "600 K": [806, 608, 409, 210], "900 K": [830, 632, 433, 233]}, "seebeck_coefficient_with_scattering_by_density_of_states_microvolt_per_K": {"300 K": [702, 504, 309, 137], "600 K": [800, 602, 404, 214], "900 K": [836, 637, 439, 242]}, "seebeck_coefficient_by_axis_microvolt_per_K": {"best conducting": {"300 K": [764, 566, 369, 180], "600 K": [812, 613, 415, 214], "900 K": [824, 626, 427, 225]}, "second": {"300 K": [746, 548, 350, 154], "600 K": [792, 594, 396, 195], "900 K": [816, 617, 418, 218]}, "third": {"300 K": [722, 524, 327, 145], "600 K": [823, 625, 427, 237], "900 K": [878, 680, 482, 288]}}, "conductivity_over_relaxation_time_1e18_per_ohm_m_s": {"300 K": [0.0048, 0.048, 0.48, 4.2], "600 K": [0.0034, 0.034, 0.33, 3.1], "900 K": [0.0027, 0.027, 0.27, 2.5]}, "conductivity_over_relaxation_time_by_axis_1e18_per_ohm_m_s": {"best conducting": {"300 K": [0.0064, 0.064, 0.64, 5.9], "600 K": [0.0049, 0.049, 0.49, 4.6], "900 K": [0.0039, 0.039, 0.39, 3.7]}, "second": {"300 K": [0.0059, 0.059, 0.58, 5.1], "600 K": [0.0038, 0.038, 0.37, 3.4], "900 K": [0.0028, 0.028, 0.28, 2.6]}, "third": {"300 K": [0.0021, 0.021, 0.21, 1.6], "600 K": [0.0014, 0.014, 0.14, 1.3], "900 K": [0.0013, 0.013, 0.13, 1.3]}}, "fermi_level_below_the_valence_band_top_eV": {"300 K": [-0.17, -0.11, -0.05, 0.02], "600 K": [-0.39, -0.27, -0.15, -0.02], "900 K": [-0.62, -0.45, -0.27, -0.08]}, "conductivity_mass_in_electron_masses": {"300 K": [5.8, 5.8, 5.9, 6.7], "600 K": [8.4, 8.4, 8.4, 9.1], "900 K": [11, 11, 11, 11]}, "seebeck_mass_in_electron_masses": {"300 K": [7.3, 7.3, 7.3, 7.0], "600 K": [5.6, 5.6, 5.6, 5.2], "900 K": [4.5, 4.5, 4.5, 4.2]}, "highest_power_factor_over_relaxation_time_1e10_W_per_m_K2_s": {"300 K": 12, "600 K": 14, "900 K": 14}, "doping_at_that_power_factor_per_cm3": {"300 K": 9e+20, "600 K": 1e+21, "900 K": 1e+21}, "seebeck_coefficient_at_that_power_factor_microvolt_per_K": {"300 K": 177, "600 K": 210, "900 K": 233}, "gap_of_these_bands_eV": 2.23}, "ground_state": {"method": "r²SCAN", "program": "dft", "energy_above_hull_meV_per_atom": 0, "magnetic_order": "none"}, "notes_on_the_results": {"notes": ["The holes are so heavy that they may hop rather than move in bands, which the calculation assumes.", "The bands have a gap of 2.23 eV, against a gap of 2.26 eV without spin–orbit coupling.", "Within 0.3 eV of their top, the valence bands have maxima at the zone-boundary point k = (0.5, 0, 0) (one valley), at a point near k = (0.19, 0, −0.63) (2 valleys), at a point near k = (0.36, 0, 0.08) (2 valleys, 0.03 eV lower) and at the zone-boundary point k = (0.5, 0, 0) (one valley, 0.12 eV lower). Here k is in the reciprocal axes of the conventional cell. Valleys with a barrier of under 15 meV between them count as one. Where two bands cross, the interpolation can make the crossing look like a valley.", "The sums count the calculated bands' states within 1.2 eV of the band edges, with BoltzTraP2's limit on the Fermi function's argument (fd._FD_XMAX) set to 60. For the second set, our script finds the mean squared velocity at each energy in bins of 0.005 meV, on up to eight randomly shifted k-meshes.", "BoltzTraP2 interpolated the bands from 571 k-points that symmetry leaves distinct, and misses further points near the edges by about 1 meV. The crystal's lattice planes lie up to 10.4 Å apart, so each k-point near a band edge was put on a line of 12 across the zone, at right angles to those planes. As a check, the sums were repeated with lines of half as many, and with a Fourier series that is smoother from one line to the next, each time with other random shifts. That changes the given tables of Seebeck coefficients and conductivities by 3% or less, with a coefficient's size taken as at least 86 μV/K and at most 500.", "The highest power factor is sought among the dopings of 10¹⁷ to 10²¹ per cm³ that give the coefficient the carriers' own sign, and leave the Fermi level within 0.5 eV of the gap. At 600 and 900 K it is still rising at one of those limits.", "The remaining notes are on the crystal's structure and ground state.", "An estimate puts this formula's other structure higher. It rests on a stored DFT result in the DFT code's r²SCAN+rVV10, shifted by a fit to the scale of the DFT code's r²SCAN. Only the shift depends on a structure that a learned potential relaxed."]}, "run_times": {"this_property": ["r²SCAN+SOC single point with band energies, 3 runs (28 atoms, 36 k-points): from 41 s (bands at 38 k-points) to 2.0 min (bands at 143 k-points) on 16 vCPUs (AMD EPYC), summing to 3.4 min.", "r²SCAN+SOC single point with band energies, 3 runs (28 atoms, 36 k-points, bands at 132 k-points): 98 s to 4.6 min each on 16 vCPUs (Intel Xeon), summing to 10 min.", "BoltzTraP2, band interpolation and Boltzmann transport, 3 runs (28 atoms, 15 bands): from 11 s (347 irreducible k-points) to 25 s (571 irreducible k-points) on 4 vCPUs, summing to 48 s.", "BoltzTraP2, band interpolation and search for valleys (28 atoms, 15 bands, 181 irreducible k-points): 3 s on 4 vCPUs (AMD EPYC).", "Together these used 3.7 vCPU-hours."]}}